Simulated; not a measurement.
{"formula": "K3YV2O8", "space_group": "P-3m1", "property": "surface energy and band edges", "of": {"face": "(0 0 0 1)", "termination": "half a plane of K, with O at 0.16 Å beneath it as cut"}, "method": {"name": "r²SCAN on a slab, with HSE06 for the band edges that are marked so", "program": "dft", "known_error": "In our tests on ten faces, ionisation energies were on average 0.4 eV off in HSE06 and 0.8 in r²SCAN, and up to 1.1 and 1.7 too low (MgO), and seven faces' affinities 0.3 and 0.4 eV off on average, and up to 0.9 and 1.2; the surface energy is untested."}, "notes": ["The cut leaves half of one plane on each side, and a face that ends in a whole plane can have very different values.", "The cut breaks 26.4 K–O (2.55 to 3.42 Å) bonds per nm², for the two new faces together.", "The slab is bare and stoichiometric. A learned potential (PET-OMat) chose its cut and starting positions, from which r²SCAN relaxed it, with its middle held. A reconstruction may have been missed.", "The remaining notes are on the crystal's structure and ground state.", "A real form can lie above another if it is made at high pressure or temperature. DFT can also misrank two forms, as r²SCAN puts rutile above anatase, and hcp Co above bcc.", "In a chromate or an alkali metal's vanadate, the gap in r²SCAN can be too wide, as four were by 15 to 23% in our tests."], "caution": "Some of these results are doubtful; see the notes after them.", "structure": {"cell": {"a": 5.919, "c": 7.523}, "sites": [["K", "1a", 0, 0, 0], ["K", "2d", "1/3", "2/3", 0.3178], ["Y", "1b", 0, 0, 0.5], ["V", "2d", "1/3", "2/3", 0.7608], ["O", "2d", "1/3", "2/3", 0.9794], ["O", "6i", 0.1751, 0.8249, 0.679]], "relaxed_in": "r²SCAN", "starting_structure": "a measured one from the Crystallography Open Database", "slab": {"atoms": 84, "thickness_A": 22.6, "surface_cell": {"a": 5.92, "b": 10.25, "gamma": 90.0}}}, "values": {"surface_energy_J_per_m2": 0.4, "ionisation_energy_eV": 6.38, "electron_affinity_eV": 2.58, "ionisation_energy_hse06_eV": 7.12, "electron_affinity_hse06_eV": 2.14, "gap_at_face_eV": 3.8, "tensile_surface_stress_averaged_over_directions_N_per_m": 0.1, "outer_atoms_move_out_from_slab_middle_A": {"K": -0.23}}, "ground_state": {"method": "r²SCAN", "program": "dft", "energy_above_hull_meV_per_atom": 6, "magnetic_order": "none"}, "notes_on_the_results": {"notes": ["Relaxed in a learned potential, the crystal itself gains a little by distorting, which may have lowered this surface energy by up to 0.03 J/m².", "The remaining notes are on the crystal's structure and ground state.", "The crystal lies 6 meV per atom above another structure of this formula, one built by analogy with a form of K₃NdV₂O₈, in space group P2_1/m."]}, "run_times": {"this_property": ["The learned potential PET-OMat, first guess at the structure, which DFT may not use (14 atoms): 8 s on 4 vCPUs (Intel Xeon).", "The learned potential PET-OMat, screening and relaxations of candidate slabs, 3 runs (at most 128 atoms): from 2.9 min (1 face) to 15 min (12 faces) on 16 vCPUs (AMD EPYC), summing to 22 min.", "r²SCAN relaxation in a fixed cell, 5 runs (cell with vacuum): from 25 s (56 atoms, 6 k-points, 5 steps) to 5.3 min (140 atoms, 4 k-points, 16 steps) on 16 vCPUs, summing to 8.3 min.", "r²SCAN relaxation in a fixed cell (56 atoms, 6 k-points, cell with vacuum, 5 steps): 57 s on 4 vCPUs (Intel Xeon 6975P-C).", "r²SCAN single point, 5 runs (cell with vacuum): from 18 s (56 atoms, 6 k-points) to 1.7 min (140 atoms, 6 k-points) on 16 vCPUs, summing to 4.8 min.", "r²SCAN single point, 6 runs: from 9 s (28 atoms, 32 k-points) to 87 s (56 atoms, 8 k-points, cell with vacuum) on 4 vCPUs, summing to 4.5 min.", "r²SCAN single point with band energies, 3 runs (cell with vacuum): from 2.6 min (84 atoms, 8 k-points, bands at 18 k-points) to 4.3 min (140 atoms, 6 k-points, bands at 14 k-points) on 16 vCPUs (Intel Xeon), summing to 9.6 min.", "r²SCAN single point with band energies (14 atoms, 36 k-points, bands at 1 k-point): 14 s on 4 vCPUs (Intel Xeon).", "HSE06 single point with band energies (14 atoms, 36 k-points, bands at 2 k-points): 22 s on 16 vCPUs (Intel Xeon).", "HSE06 single point, 2 runs (56 atoms, cell with vacuum): 77 s (3 k-points) and 2.3 min (6 k-points) on 16 vCPUs (Intel Xeon).", "Together these used 13 vCPU-hours.", "These runs were for 3 cuts of its faces together."]}}